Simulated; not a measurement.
{"formula": "Ga4Sb3As", "space_group": "P-43m", "property": "point defect", "of": {"defect": "Mg on Ga's site"}, "method": {"name": "DD-RSH-CAM supercell at one k-point, with the atoms held where r²SCAN+rVV10 left them after a search in PBEsol, and corrected for its size", "program": "VASP 6.6.1, with our DFT code for the band gap and the permittivities, and pydefect 0.10.1 for the correction", "known_error": "Four deep acceptors' levels were 0.4 to 1.2 eV deeper than measured."}, "notes": ["Those differ slightly, which adds to the error of any difference between the runs, and can by itself fail a check.", "Only the nearest neighbours are listed, so longer bonds may be left out.", "A shallow level's depth isn't the hybrid's own, since the model takes its mass and permittivity from the study in r²SCAN.", "The remaining notes are on the crystal's structure and ground state.", "With spin–orbit coupling a gap in r²SCAN+rVV10 is usually too narrow, so it needn't be nearer the real one than the gap without."], "caution": "Some of these results are doubtful; see the notes after them.", "structure": {"cell": {"a": 5.993}, "sites": [["Ga", "4e", 0.241, 0.241, 0.241], ["Sb", "3c", 0, 0.5, 0.5], ["As", "1a", 0, 0, 0]], "relaxed_in": "r²SCAN+rVV10", "starting_structure": "an ordered model of a disordered alloy, made by putting other elements into a structure from the Materials Project or the Crystallography Open Database and relaxing it with the learned potential PET-OMat"}, "values": {"host_band_gap_eV": 0.47, "stable_charges": [0, -1], "transition_levels": [{"charges": "0/-1", "above_valence_band_eV": 0.02, "below_conduction_band_eV": 0.45, "kind": "shallow acceptor"}]}, "ground_state": {"method": "r²SCAN+rVV10", "program": "our DFT code", "energy_above_hull_meV_per_atom": 24, "magnetic_order": "none"}, "notes_on_the_results": {"notes": ["Charges from +1 to −1 were calculated, in a supercell of 48 atoms whose images lie 10.4 Å apart. There, at one mean-value k-point, away from Γ, VASP relaxed eight defect structures with PBEsol, and then, with r²SCAN+rVV10, the best at each charge that the defect held. A relaxation stops, often at its first step in the second functional, once it is predicted to gain under 4 meV more in the first or 8 meV in the second, and that gain is counted. One that runs out of steps may have up to 50 meV left. The size correction (after Kumagai and Oba) uses a static permittivity of 14.5, from our DFT code's perturbation theory with r²SCAN. That functional gives this crystal a direct gap of only 0.37 eV, so the permittivity is a rough one, from a coarse k-mesh that avoids the points of high symmetry.", "VASP then ran DD-RSH-CAM on two of the defect's structures and on the perfect cell, with the atoms held. Those are the states that were stable in r²SCAN or might become so, and the hybrid hasn't tested any other charge. The valence-band top is the perfect cell's highest level, moved by r²SCAN's step from its k-point to the true top, and the gap of 0.5 eV is DD-RSH-CAM's by our DFT code. Spin–orbit coupling is left out, and may narrow that gap by up to a few tenths of an eV. DD-RSH-CAM's share of exact exchange falls from 100% at short range to 7% at long range, which is the inverse of the crystal's electronic permittivity, and is half way between at 0.4 Å.", "As the Fermi level rises through the gap, the defect's charge goes from 0 to −1. (0/−1) is shallow: no deeper state of its hole was found, and a hydrogen-like model with a calculated band mass of 0.32 free-electron masses binds it by roughly 0.021 eV. No positive state was found to be stable in the gap.", "Counting from the valence-band top, the study from r²SCAN+rVV10's energies, in HSE06's gap of 0.5 eV, has (0/−1) shallow, about 0.021 eV from the valence-band top by a hydrogen-like model.", "At a charge of −1, it has 1 As at 2.56 Å and 3 Sb at 2.72 Å, where Ga had 1 As at 2.50 Å and 3 Sb at 2.63 Å.", "The remaining notes are on the crystal's structure and ground state.", "In r²SCAN+rVV10, a gap as narrow as this crystal's is often half the real one, or less."]}, "run_times": {"this_property": ["Our DFT code, r²SCAN DFPT permittivity and Born charges with their ground state (8 atoms, 256 k-points, 256-point k-mesh for the density and further k-points of its own for the field's response): 31 s on 16 vCPUs (AMD EPYC).", "Our DFT code, RPA@r²SCAN dielectric matrix at one q-point with its ground state (8 atoms, 4 k-points, 898 empty bands, 150 eV screening cutoff): 12 s on 16 vCPUs (AMD EPYC).", "Our DFT code, DD-RSH-CAM single point (8 atoms, 5×5×5 k-mesh): 49 s on 16 vCPUs (AMD EPYC).", "Our DFT code, DD-RSH-CAM's screened stand-in single point with band energies, 2 runs (8 atoms, 5×5×5 k-mesh): 56 s (bands at 2 k-points) and 84 s (bands at 3 k-points) on 16 vCPUs (AMD EPYC).", "Our DFT code, r²SCAN single point, 2 runs (8 atoms): 6 s (54 k-points) and 9 s (256 k-points) on 4 vCPUs (AMD EPYC).", "Our DFT code, r²SCAN single point with band energies, 4 runs (8 atoms): from 7 s (108 k-points, bands at 3 k-points) to 15 s (108 k-points, bands at 51 k-points) on 4 vCPUs (AMD EPYC), summing to 39 s.", "Our DFT code, HSE06 single point with band energies, 2 runs (8 atoms, 5×5×5 k-mesh): 58 s (bands at 3 k-points) and 59 s (bands at 1 k-point) on 16 vCPUs (AMD EPYC).", "Our DFT code, r²SCAN DFPT permittivity and Born charges with their ground state (8 atoms, 54 k-points): 1.9 min on 4 vCPUs (AMD EPYC).", "Our DFT code, r²SCAN DFPT Γ-point phonons with their ground state (8 atoms, 54 k-points): 10 min on 4 vCPUs (AMD EPYC).", "pydefect, finite-size charge corrections, 8 runs: 2 s each on 4 vCPUs, summing to 16 s.", "Its runs, timed or not, include those on the perfect crystal, and the semilocal search for the defect's structures."]}}